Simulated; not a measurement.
{"formula": "Y5W2O12", "space_group": "C2/m", "property": "band gap and magnetic moments under pressure", "method": {"name": "r²SCAN+U (U = 3 eV on W), from cells of slightly less and more volume with the shape and atoms relaxed, at 0 K", "program": "dft", "known_error": "In our tests of r²SCAN on nine mostly stiff crystals without moments, the gap's dE/d ln V was on average 1.0 eV from the measured one and its dE/dP 7 meV per GPa, though a soft crystal's error per GPa can be many times that, and those tests say nothing of a magnet's slopes."}, "notes": ["The slopes leave out spin–orbit coupling, which can change them.", "The remaining notes are on the crystal's structure and ground state.", "r²SCAN+U can choose the wrong magnetic order, or give one to a crystal that really has none.", "A U works against bonds between atoms of Mo or W, and favours moments in their place: in our tests with r²SCAN, it removed the pairs of MoO₂'s measured structure, and took the real La₂Mo₂O₇ from 9 to 67 meV per atom above the hull. This crystal has such bonds, so its energy above the hull is probably too high."], "caution": "Some of these results are doubtful; see the notes after them.", "structure": {"cell": {"a": 12.304, "b": 5.716, "c": 7.526, "beta": 108.02}, "sites": [["Y", "2a", 0, 0, 0], ["Y", "4i", 0.3047, 0, 0.139], ["Y", "4i", 0.3136, 0, 0.6773], ["W", "4h", 0, 0.2175, 0.5], ["O", "4i", 0.0009, 0, 0.294], ["O", "4i", 0.4996, 0, 0.3196], ["O", "8j", 0.1549, 0.2523, 0.0749], ["O", "8j", 0.1637, 0.2563, 0.5832]], "relaxed_in": "r²SCAN+U (U = 3 eV on W)", "starting_structure": "a calculated one from the Alexandria database"}, "values": {"gap_slope_with_pressure_meV_per_GPa": -3.5, "gap_slope_with_log_volume_eV": 0.6, "least_direct_gap_slope_with_log_volume_eV": 0.22, "log_moment_slope_with_log_volume": 0.08, "hydrostatic_bulk_modulus_GPa": 173}, "ground_state": {"method": "r²SCAN+U", "program": "dft", "energy_above_hull_meV_per_atom": 26, "band_gap_eV": 1.26, "band_gap_with_spin_orbit_eV": 1.21, "magnetic_order": "ferromagnetic", "kind_of_order_is_decided_in_this_method": false}, "notes_on_the_results": {"notes": ["With 2% less and more volume (steps of 0.02 in ln V), and the shape and atoms relaxed, in the same magnetic order, the pressure changes by +3.61 and −3.31 GPa, which is a bulk modulus of 173 GPa. Each 1% of volume changes a by 0.31%, b by 0.34% and c by 0.35%, and the angles too.", "The r²SCAN+U gap changes by −13 meV when squeezed and by +11 meV when stretched, so dE/d ln V is 0.60 eV and dE/dP is −3.5 meV per GPa.", "The least direct gap changes by −5 meV when squeezed and by +4 meV when stretched, so its dE/d ln V is 0.22 eV and its dE/dP is −1.3 meV per GPa.", "The integral of the spin density's size, which is 0.06 μB per atom, changes by −0.15% when squeezed and by +0.16% when stretched, so d ln m/d ln V is 0.08. The net moment doesn't change.", "A slope of under 1 eV in the volume is within the method's error, so even its sign is unsure.", "The remaining notes are on the crystal's structure and ground state.", "The lowest calculated mixture of competing phases rests on the fitted energy of W, with which that metal's compounds are usually off by 0.1 eV for each of its atoms, and seldom by over 0.3. Alloys and other metal-rich compounds of W are left out in r²SCAN+U, and one of them might lower the mixture.", "The magnetic order is undecided, since the lowest states are too close to rank with confidence.", "Where a spin is spread over several atoms, as here, the gap in r²SCAN+U was mostly from a tenth to nearly all of HSE06's in our tests."]}, "run_times": {"this_property": ["r²SCAN+U relaxation in a fixed cell, 7 runs (19 atoms, 180 k-points, spin-polarised): from 27 s (3 steps) to 60 s (6 steps) on 16 vCPUs (AMD EPYC), summing to 5.0 min.", "r²SCAN+U single point with band energies, 3 runs (19 atoms, 180 k-points, spin-polarised): from 19 s (bands at 55 k-points) to 25 s (bands at 62 k-points) on 16 vCPUs (AMD EPYC), summing to 65 s.", "Together these used 98 vCPU-minutes."]}}